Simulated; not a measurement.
{"material": "amorphous SiO₂/largely crystalline HfO₂ with an oxide layer of 50% Al and 50% Hg", "family": "dipole layers between amorphous silica and largely crystalline hafnia", "design": {"dopant": "Hg", "codopant": "Al", "share": 50}, "added_cations_1e14_per_cm2": {"Al": 3.63, "Hg": 3.63}, "method": "Learned potentials made this structure. NEP89 quenched the two films, and PET-MAD relaxed them, and then, with every mass set to 25 u, melted the middle of the stack at 5000 K, held it at 3200 K for 4.5 ps, cooled it to 1400 K in 9 ps and then to 100 K, and relaxed it. r²SCAN at 500 eV (PAW, Γ point, dipole correction) then relaxed it for up to 12 steps, towards 0.12 eV/Å. Atoms tagged 0 stayed where the potentials put them, and those tagged 2 moved as one body. The undoped stacks' and crystalline oxides' values were calculated beforehand in the DFT code, with the same PAW files. A threshold shift is the vacuum step of a blank, which is the same stack with a layer of HfO₂, less this stack's.", "check_against_measurements": "This method missed its check: for six elements, differences between mean shifts were 0.32 V off, where 0.25 was allowed and predicting no change gives 0.44. That supports a large change's direction, and not its size. The other quantities are unchecked. Measured with Al alone, in other stacks: +40 mV for each 10¹⁴/cm² (Suarez-Segovia et al., IEEE Electron Device Letters), and +0.12 V for 0.56 nm of its oxide (Zheng et al., IEEE Transactions on Electron Devices, 2022). No measured shift was compared for Hg.", "limits": "There is no silicon channel, gate metal or fixed charge, and the layer was put at the interface by hand. The potentials have no explicit long-range electrostatics. PET-MAD's energies favour large dipoles more than r²SCAN's do, so it probably exaggerates differences between layers. The slab's free faces can set its gap. The melt's height is fixed by an assumed volume for each oxide, which the added thickness mostly repeats.", "note": "This is one small glass. Its step scatters from glass to glass by 0.6 to 1.2 V, depending on the layer, so only the mean of many is a prediction. A state's shares are as the DFT code divides it among the atoms, and another division would give other shares.", "zero_of_the_shifts": "The blank only adds HfO₂ to HfO₂, which should shift nothing, yet its vacuum step lies 0.26 ± 0.05 V from that of the stack with no layer, for an unknown cause. So the zero of these shifts is unsure by about that much, and those from the blank were mostly more negative than the measured ones.", "threshold_shift_of_all_cells_V": {"mean": -0.323, "standard_error": 0.075, "cells": 103, "mean_from_the_stack_with_no_layer": -0.052}, "r2SCAN": {"vacuum_step_hafnia_less_silica_eV": -1.477, "slab_gap_eV": 1.177, "highest_filled_state_shares": {"O": 0.95, "Si": 0.05, "Hf": 0.0, "Al": 0.0, "Hg": 0.0}, "lowest_empty_state_shares": {"O": 0.5, "Si": 0.03, "Hf": 0.01, "Al": 0.01, "Hg": 0.46}, "threshold_shift_V": 0.095, "largest_force_left_eV_per_angstrom": 1.088, "dopants": {"Al": {"effective_coordination_number": 3.9, "oxygen_bond_angstrom": 1.752, "share_of_its_oxygens_on_Si": 0.15, "share_of_its_oxygens_on_Hf": 0.69}, "Hg": {"effective_coordination_number": 2.89, "oxygen_bond_angstrom": 2.171, "share_of_its_oxygens_on_Si": 0.7, "share_of_its_oxygens_on_Hf": 0.3}}, "Si_O_Si_bridges": 45, "oxygens_on_one_Si": 7, "O_O_bonds": 0}, "structure_from_the_learned_potentials": {"cell_angstrom": [10.5, 10.5, 29.0], "elements": "O O O O O O O O Si O Si O O O Si O Si O O Si O Si O O Si Si Si O O O Si O O O Si O Si O O O Si O O O O O O O O Si Si Si Si O Si O O O O Si O O Si O Si O Si O O O Si Si Hf O O Hf Hf O O O O Hf O O O O O Hf O Hf O O O O Hf O O Hf O Hf O Hf O O O O O O Hf O O O O Hf Hf Hf O Hf O O Hf O O O Hf O Hf O O O Hf Hf O O Hf O Hf O O O Hf O Hf O Al Hg Al O O O O Hg Hg O Al O O O O Hg O Al", "tags": "001010101101101100101000000111100101010101101000101000101111001110101011212122221212212111121121211212122211222212112122112122122122112111121211111111111111111111", "positions_angstrom": [[5.346, 7.885, 5.572], [6.791, 5.822, 5.973], [6.105, 0.554, 10.119], [0.037, 2.566, 6.788], [5.533, 3.669, 11.834], [3.437, 4.273, 8.207], [6.194, 6.241, 11.865], [1.665, 0.792, 5.82], [3.882, 9.492, 12.593], [8.205, 2.208, 10.408], [1.586, 2.216, 6.582], [7.106, 4.898, 9.814], [0.85, 9.322, 10.035], [2.336, 8.826, 7.319], [7.65, 0.824, 9.62], [1.937, 3.297, 10.279], [7.77, 0.373, 6.421], [4.191, 5.452, 5.949], [8.022, 4.251, 12.127], [1.474, 7.513, 7.795], [4.256, 0.444, 11.892], [8.383, 5.905, 6.242], [7.542, 0.557, 8.017], [5.347, 9.317, 7.769], [9.937, 8.491, 6.032], [5.214, 8.133, 8.883], [2.143, 9.734, 5.958], [10.322, 3.125, 12.022], [5.197, 8.576, 12.396], [3.998, 8.115, 9.869], [1.737, 2.335, 14.372], [5.153, 6.782, 7.968], [8.458, 3.424, 8.108], [3.088, 2.817, 15.094], [2.932, 2.97, 9.022], [3.229, 10.345, 9.64], [5.375, 6.476, 6.371], [7.778, 8.305, 12.221], [8.534, 5.994, 7.868], [2.627, 8.821, 11.72], [9.028, 3.075, 6.61], [7.568, 0.416, 12.992], [9.656, 4.544, 10.068], [8.937, 9.77, 6.122], [9.927, 9.839, 12.26], [9.098, 7.178, 5.496], [3.725, 9.862, 5.517], [1.899, 6.135, 7.015], [8.824, 10.275, 10.009], [8.52, 4.809, 8.978], [6.37, 7.824, 11.578], [2.922, 4.879, 6.776], [5.168, 9.394, 6.14], [10.449, 7.977, 7.487], [10.288, 10.273, 10.722], [0.84, 8.941, 5.253], [6.459, 8.097, 9.958], [0.541, 1.191, 10.649], [3.29, 9.583, 14.058], [1.17, 2.439, 11.437], [6.382, 10.398, 5.707], [2.355, 1.893, 7.969], [2.485, 8.834, 10.022], [4.21, 2.225, 9.711], [9.037, 3.452, 11.153], [8.192, 1.866, 5.913], [4.444, 0.728, 10.273], [2.261, 3.598, 5.985], [1.858, 7.368, 9.332], [8.988, 4.465, 5.758], [8.436, 9.58, 12.977], [6.627, 4.767, 11.393], [4.147, 2.502, 23.321], [4.526, 2.733, 17.843], [2.858, 4.255, 23.691], [5.482, 7.786, 17.481], [1.482, 4.254, 22.222], [0.36, 9.504, 21.925], [8.139, 5.997, 21.731], [8.134, 9.499, 21.73], [4.236, 4.285, 19.827], [4.144, 9.502, 23.322], [6.531, 9.526, 18.084], [5.613, 6.003, 21.924], [5.298, 7.752, 23.742], [9.498, 4.038, 19.786], [2.886, 9.502, 21.739], [5.746, 4.286, 18.379], [1.924, 6.005, 18.092], [0.573, 4.404, 18.477], [1.312, 0.896, 15.139], [8.104, 7.751, 23.683], [6.883, 0.824, 20.101], [4.718, 5.96, 18.021], [1.481, 7.755, 22.223], [9.984, 6.182, 18.535], [2.853, 0.752, 23.693], [2.935, 9.661, 19.656], [1.677, 7.794, 20.062], [4.15, 6.002, 23.319], [9.46, 8.711, 18.467], [6.733, 4.254, 22.216], [1.811, 0.853, 20.188], [0.044, 7.755, 23.747], [5.3, 4.253, 23.744], [2.856, 7.755, 23.695], [2.007, 2.854, 17.937], [3.644, 0.614, 16.818], [9.392, 9.502, 23.314], [2.889, 6.006, 21.738], [0.362, 2.505, 21.925], [5.608, 9.505, 21.926], [6.936, 4.265, 20.072], [9.394, 2.504, 23.315], [5.565, 0.812, 17.811], [2.531, 9.63, 15.943], [5.296, 0.754, 23.746], [3.082, 2.516, 19.642], [8.102, 0.755, 23.679], [0.042, 0.753, 23.743], [0.677, 7.846, 18.092], [1.867, 9.524, 18.01], [8.105, 4.256, 23.692], [7.319, 7.665, 20.075], [6.725, 0.754, 22.214], [8.136, 2.511, 21.731], [8.067, 9.589, 19.52], [0.365, 6.005, 21.93], [0.047, 4.252, 23.745], [9.93, 3.54, 17.167], [1.479, 0.754, 22.221], [9.394, 6.001, 23.317], [8.49, 2.487, 15.163], [7.351, 5.639, 17.947], [6.728, 7.754, 22.213], [4.23, 0.707, 19.448], [3.269, 6.168, 19.551], [6.536, 7.167, 15.963], [0.96, 8.222, 16.1], [2.888, 2.5, 21.739], [8.354, 5.869, 19.625], [5.61, 2.505, 21.926], [8.353, 2.336, 19.621], [1.723, 4.167, 20.161], [3.194, 2.318, 16.722], [9.578, 0.565, 15.175], [7.039, 2.57, 16.114], [4.024, 8.485, 16.51], [7.102, 2.43, 17.976], [2.018, 2.102, 12.762], [9.327, 0.728, 19.355], [9.973, 7.061, 14.703], [6.369, 1.992, 12.625], [4.204, 8.018, 19.39], [7.303, 5.652, 16.14], [8.84, 9.176, 14.511], [6.112, 1.144, 15.959], [6.336, 4.171, 16.159], [8.834, 5.337, 15.326], [1.072, 7.688, 12.793], [0.587, 3.434, 14.568], [9.678, 3.764, 15.48]]}, "structure_after_r2SCAN": {"cell_angstrom": [10.5, 10.5, 29.0], "elements": "O O O O O O O O Si O Si O O O Si O Si O O Si O Si O O Si Si Si O O O Si O O O Si O Si O O O Si O O O O O O O O Si Si Si Si O Si O O O O Si O O Si O Si O Si O O O Si Si Hf O O Hf Hf O O O O Hf O O O O O Hf O Hf O O O O Hf O O Hf O Hf O Hf O O O O O O Hf O O O O Hf Hf Hf O Hf O O Hf O O O Hf O Hf O O O Hf Hf O O Hf O Hf O O O Hf O Hf O Al Hg Al O O O O Hg Hg O Al O O O O Hg O Al", "tags": "001010101101101100101000000111100101010101101000101000101111001110101011212122221212212111121121211212122211222212112122112122122122112111121211111111111111111111", "positions_angstrom": [[5.346, 7.885, 5.572], [6.791, 5.822, 5.973], [6.185, 0.616, 10.15], [0.037, 2.566, 6.788], [5.63, 3.768, 11.937], [3.437, 4.273, 8.207], [6.414, 6.346, 11.926], [1.665, 0.792, 5.82], [4.03, 9.567, 12.572], [8.266, 2.233, 10.447], [1.586, 2.216, 6.582], [7.139, 4.919, 9.857], [0.96, 9.371, 10.054], [2.336, 8.826, 7.319], [7.706, 0.885, 9.592], [1.972, 3.416, 10.264], [7.77, 0.373, 6.421], [4.191, 5.452, 5.949], [8.136, 4.296, 12.151], [1.474, 7.513, 7.795], [4.363, 0.515, 11.907], [8.383, 5.905, 6.242], [7.542, 0.557, 8.017], [5.347, 9.317, 7.769], [9.937, 8.491, 6.032], [5.214, 8.133, 8.883], [2.143, 9.734, 5.958], [10.388, 3.105, 12.048], [5.326, 8.642, 12.438], [4.019, 8.019, 9.913], [2.101, 2.641, 14.33], [5.153, 6.782, 7.968], [8.458, 3.424, 8.108], [3.455, 3.163, 15.039], [2.932, 2.97, 9.022], [3.368, 10.283, 9.675], [5.375, 6.476, 6.371], [7.898, 8.492, 12.256], [8.534, 5.994, 7.868], [2.72, 8.862, 11.793], [9.028, 3.075, 6.61], [7.709, 0.535, 13.231], [9.691, 4.543, 10.042], [8.937, 9.77, 6.122], [10.026, 10.054, 12.172], [9.098, 7.178, 5.496], [3.725, 9.862, 5.517], [1.899, 6.135, 7.015], [8.941, 10.374, 9.942], [8.52, 4.809, 8.978], [6.507, 7.921, 11.588], [2.922, 4.879, 6.776], [5.168, 9.394, 6.14], [10.449, 7.977, 7.487], [10.41, 10.4, 10.602], [0.84, 8.941, 5.253], [6.478, 8.19, 9.972], [0.748, 1.261, 10.63], [3.417, 9.715, 14.06], [1.286, 2.544, 11.44], [6.382, 10.398, 5.707], [2.355, 1.893, 7.969], [2.545, 8.796, 10.049], [4.209, 2.233, 9.729], [9.117, 3.478, 11.156], [8.192, 1.866, 5.913], [4.523, 0.754, 10.271], [2.261, 3.598, 5.985], [1.858, 7.388, 9.342], [8.988, 4.465, 5.758], [8.597, 9.736, 13.003], [6.735, 4.84, 11.45], [4.743, 3.065, 23.386], [5.076, 3.29, 17.854], [3.454, 4.818, 23.756], [6.067, 8.343, 17.551], [2.078, 4.817, 22.287], [0.956, 10.067, 21.99], [8.735, 6.56, 21.796], [8.73, 10.062, 21.795], [4.847, 4.817, 19.883], [4.74, 10.065, 23.387], [7.095, 10.056, 18.153], [6.209, 6.566, 21.989], [5.894, 8.315, 23.808], [10.094, 4.572, 19.773], [3.482, 10.065, 21.804], [6.312, 4.825, 18.428], [2.5, 6.586, 18.164], [1.162, 4.985, 18.503], [1.663, 1.227, 15.128], [8.7, 8.314, 23.748], [7.402, 1.388, 20.071], [5.296, 6.51, 18.084], [2.077, 8.318, 22.288], [10.54, 6.766, 18.65], [3.449, 1.315, 23.758], [3.543, 10.19, 19.742], [2.244, 8.384, 20.126], [4.746, 6.565, 23.384], [10.038, 9.312, 18.559], [7.329, 4.816, 22.282], [2.394, 1.408, 20.204], [0.64, 8.318, 23.812], [5.896, 4.816, 23.809], [3.452, 8.318, 23.76], [2.572, 3.441, 17.955], [4.175, 1.197, 16.844], [9.988, 10.065, 23.379], [3.486, 6.569, 21.803], [0.958, 3.067, 21.99], [6.204, 10.067, 21.992], [7.529, 4.805, 20.119], [9.99, 3.066, 23.38], [6.199, 1.376, 17.966], [3.103, 10.236, 16.102], [5.892, 1.316, 23.811], [3.628, 3.083, 19.691], [8.698, 1.318, 23.744], [0.639, 1.316, 23.808], [1.24, 8.395, 18.334], [2.442, 10.044, 18.056], [8.701, 4.818, 23.757], [7.886, 8.2, 20.087], [7.322, 1.317, 22.279], [8.732, 3.074, 21.796], [8.618, 10.126, 19.614], [0.961, 6.568, 21.995], [0.643, 4.814, 23.81], [10.575, 4.307, 17.045], [2.075, 1.317, 22.286], [9.99, 6.564, 23.382], [8.974, 2.978, 15.214], [7.935, 6.14, 17.951], [7.324, 8.317, 22.278], [4.791, 1.256, 19.49], [3.864, 6.671, 19.626], [7.127, 7.732, 16.019], [1.409, 8.705, 16.21], [3.484, 3.063, 21.804], [8.885, 6.403, 19.687], [6.206, 3.067, 21.991], [8.907, 2.933, 19.727], [2.339, 4.764, 20.188], [3.734, 2.895, 16.717], [9.717, 1.009, 15.088], [7.526, 3.105, 16.165], [4.617, 9.085, 16.574], [7.689, 3.018, 18.012], [2.23, 2.269, 12.724], [9.864, 1.288, 19.566], [10.479, 7.416, 15.628], [6.491, 2.086, 12.69], [4.781, 8.558, 19.446], [7.756, 6.16, 16.15], [9.411, 9.424, 14.448], [6.675, 1.632, 16.069], [6.813, 4.692, 16.169], [9.254, 5.819, 15.208], [1.182, 9.294, 13.558], [1.012, 3.816, 14.425], [10.183, 4.246, 15.388]]}, "run_times": ["melt and quench of 2 cells with the learned potential PET-MAD, 64 runs (162 atoms): 2,296 to 6,358 s each on 4 vCPUs (AMD EPYC, Intel Xeon).", "r²SCAN relaxation, 126 runs (162 atoms): 115 to 1,462 s each on 16 vCPUs (AMD EPYC, Intel Xeon).", "HSE06 single point, 4 runs (162 atoms): 617 to 666 s each on 16 vCPUs (AMD EPYC)."]}